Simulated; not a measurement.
{"formula": "In2SbP", "space_group": "I-42d", "property": "piezoelectric response", "method": {"name": "r²SCAN+rVV10, from the Berry phases and stresses of strained cells, the Born charges and the vibrations at Γ, at 0 K, with the response to a field in r²SCAN", "program": "dft", "known_error": "In our tests of r²SCAN on three crystals like wurtzite, d₃₃ was 2 to 20% from the measured one, and a soft crystal's coefficients, or those whose electrons' and atoms' parts largely cancel, can be much further off."}, "notes": ["The coefficients are the independent ones of one domain, in Voigt's notation, with x along a and y in the plane of a and b. e is for a held strain, and d for a free crystal.", "The values leave out spin–orbit coupling.", "The remaining notes are on the crystal's structure and ground state.", "With spin–orbit coupling a gap in r²SCAN+rVV10 is usually too narrow, so it needn't be nearer the real one than the gap without."], "caution": "Some of these results are doubtful; see the notes after them.", "structure": {"cell": {"a": 6.208, "c": 12.323}, "sites": [["In", "8d", 0.2835, 0.25, 0.125], ["Sb", "4a", 0, 0, 0], ["P", "4b", 0, 0, 0.5]], "relaxed_in": "r²SCAN+rVV10", "starting_structure": "a calculated one from the Alexandria database"}, "values": {"largest_longitudinal_e_C_per_m2": 0.09, "largest_longitudinal_d_pC_per_N": 1.2, "largest_shear_d_pC_per_N": 2.6, "size_of_hydrostatic_d_pC_per_N": 0.0, "largest_longitudinal_g_mV_m_per_N": 8.8, "largest_thickness_coupling_k2_percent": 0.1, "largest_shear_thickness_coupling_k2_percent": 0.1, "largest_clamped_film_e31f_C_per_m2": 0.09, "largest_harvesting_figure_GPa": 0.1, "e_C_per_m2": {"e14": 0.07, "e36": 0.09}, "d_pC_per_N": {"d14": 1.8, "d36": 2.6}, "elastic_constants_GPa": {"C11": 81.5, "C12": 44.7, "C13": 45.3, "C33": 80.1, "C44": 37.2, "C66": 35.9}}, "ground_state": {"method": "r²SCAN+rVV10", "program": "dft", "energy_above_hull_meV_per_atom": 22, "magnetic_order": "none"}, "notes_on_the_results": {"notes": ["The longitudinal e is largest in size along (x, y, z) = (0.58, 0.58, 0.58), at +0.09 C/m². Of that, +0.87 comes from the electrons with the atoms held, and −0.78 from the atoms' shifts.", "A plate's most nearly longitudinal thickness vibration has a coupling k² of up to 0.1%, with the plate's normal along (x, y, z) = (0.58, 0.58, 0.58). Along it, the static permittivity with the cell held is 15.2, and the stiffness against stretching is 106 GPa. A shear thickness vibration's k² is up to 0.1%, with the normal along (x, y, z) = (0.71, 0.00, 0.70). Its motion is along (x, y, z) = (0.00, 1.00, 0.00), with an e of 0.08 C/m² in size and a stiffness at zero field of 36.6 GPa. The static permittivity along that normal is 15.2.", "In a film that its substrate holds in the plane, the transverse coefficient e₃₁,f, which is the charge on its faces for a stretch in the plane, is up to 0.09 C/m² in size, with the film's normal along c. With that normal, e₃₁,f is −0.09 C/m² for a stretch along (x, y, z) = (0.71, −0.71, 0.00), against +0.09 for one across that. Of the −0.09, −0.74 comes from the electrons with the atoms held, and +0.65 from the atoms' shifts, to which the vibration at 307 cm⁻¹ (83% P and 16% In, by kinetic energy) gives +0.37. The harvesting figure e₃₁,f²/ε is up to 0.1 GPa, with the normal along c, where the film's relative permittivity is 15.3.", "In size, the largest longitudinal d is 1.2 pC/N, along (x, y, z) = (0.58, 0.58, 0.58). The largest voltage coefficient g of a plate with electrodes on its faces, which is d over the free crystal's permittivity, both along its normal, is 8.8 mV m/N, along (x, y, z) = (0.58, 0.58, 0.57). The largest shear coefficient of any cut is 2.6 pC/N in size, with the field along c, and the shear in the plane normal to the field. The crystal isn't polar, so an equal pressure on all sides gives no polarisation.", "No total e here reaches 0.1 C/m², and two programs' values can differ by 0.02 C/m², so e and the figures that follow from it are rough.", "The remaining notes are on the crystal's structure and ground state.", "In r²SCAN+rVV10, a gap as narrow as this crystal's is often half the real one, or less."]}, "run_times": {"this_property": ["r²SCAN+rVV10 finite-difference Γ-point phonons with their ground state (8 atoms, 144 k-points): 49 s on 16 vCPUs (AMD EPYC).", "r²SCAN DFPT permittivity and Born charges with their ground state (8 atoms, 144 k-points, further k-points of its own for the field's response): 2.1 min on 4 vCPUs (AMD EPYC 9R45).", "r²SCAN+rVV10 single point with Berry-phase polarisation, 5 runs (8 atoms, 8×8×8 k-mesh): 77 s to 3.3 min each on 4 vCPUs, summing to 12 min.", "Together these used 71 vCPU-minutes."]}}